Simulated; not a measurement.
{"formula": "MnAg2Zn4", "space_group": "Cmmm", "property": "magnetic ground state among collinear orders", "method": {"name": "r²SCAN", "program": "dft", "known_error": "On metals of V to Ni other than oxides and halides in our tests, it told rightly whether a magnet has a net moment or is an antiferromagnet in 82 of 96, made strong magnets' net moments 14% too large on average, and gave moments to 13 of 22 that have no magnetic order. Its competing phases and elements may have used any of our builds. Put on one zero, their energies agreed within 0.13 meV per atom in nine of ten, but about one magnetic run in fifty ended in another state."}, "notes": ["The moments are spins alone, and a site's is that within a sphere whose radius is about 0.4 of its atom's shortest bond.", "A label such as Zn2 counts that element's sites, in the structure's order.", "Moments that are too large can reverse the polarisation's sign, as they do in iron.", "In our tests r²SCAN made most magnetic metals' net moments too large, a few by over half. A weak moment can be several times too large, and even a large one may not be real."], "caution": "Some of these results are doubtful; see the notes after them.", "structure": {"cell": {"a": 2.831, "b": 27.046, "c": 2.794}, "sites": [["Mn", "2a", 0, 0, 0], ["Ag", "4j", 0, 0.2958, 0.5], ["Zn", "4i", 0, 0.133, 0], ["Zn", "4j", 0, 0.4325, 0.5]], "relaxed_in": "r²SCAN", "starting_structure": "a calculated one from the Alexandria database"}, "values": {"magnetic_order": "ferromagnetic", "kind_of_order_is_decided_in_this_method": false, "net_moment_μB_per_formula_unit": 3.82, "magnetisation_T": 0.42, "site_moments_μB": {"Mn": 3.85, "Zn2": -0.05}, "spin_polarisation_at_fermi_level_percent": -20, "list_of_orders": [{"order": "spins opposed in none of the Mn–Mn pairs at 2.78 Å, none at 2.82 Å and half at 13.69 Å", "energy_meV_per_magnetic_atom": -2.1}, {"order": "spins opposed in none of the Mn–Mn pairs at 2.78 Å, none at 2.82 Å and all at 13.69 Å", "energy_meV_per_magnetic_atom": -0.5}, {"order": "parallel spins", "energy_meV_per_magnetic_atom": 0}, {"order": "spins opposed in none of the Mn–Mn pairs at 2.78 Å, half at 2.82 Å and 1/4 at 13.69 Å", "energy_meV_per_magnetic_atom": 38}, {"order": "spins opposed in all of the Mn–Mn pairs at 2.78 Å, none at 2.82 Å and none at 13.69 Å", "energy_meV_per_magnetic_atom": 118}]}, "ground_state": {"method": "r²SCAN", "program": "dft", "energy_above_hull_meV_per_atom": 62}, "notes_on_the_results": {"notes": ["By their coarse meshes of k-points, the list's energies can be several meV off.", "The polarisation is averaged over about 0.1 eV, and is negative since it favours the minority spin.", "The magnetic order is undecided, since the lowest states are too close to rank with confidence. One of them has opposed spins and no net moment, and the values are for another.", "This is the lowest state found from ten collinear starts. The list's distances and energies, per Mn, are from rougher runs with fewer k-points, on the structure relaxed from parallel spins. With the two compared states relaxed and with the full k-points, the best other state (spins opposed in none of the pairs at 2.78 Å, none at 2.82 Å and all at 13.69 Å) lies 1.5 meV per Mn higher. The list leaves out further states, from +38 up."]}}